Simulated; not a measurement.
{"subject": "Segregation of C in place of Si to the coincidence interface of Si-terminated NiSi2(111) with N-terminated TiN(111)", "series": ["Guests in place of Si at the coincidence interface of Si-terminated NiSi2(111) with N-terminated TiN(111), in which the guest changes", "C in place of Si at the interfaces of NiSi2 (fluorite), in which the other material or the faces that meet changes"], "method": "Plane-wave PAW r²SCAN, at a cutoff of 510 eV, with no spin–orbit coupling, zero-point energy or entropy. The periodic cell has 192 sites and one guest for every 0.88 nm² of the interface, 10.1 Å from its images. Its size is fixed, and its second interface, whose atoms are held, is 16.2 Å away across the NiSi2. The learned potential PET-MAD proposed forms at the interface from 88 starts. r²SCAN relaxed 8 of those forms, mostly the likeliest to be lowest. The perfect crystal, in a cell of 96 sites, was searched likewise. Throughout, the perfect crystal included, the guest replaces one Si atom. It may prefer another sort of site, which isn't compared here. A guest beside a vacancy wasn't tried, and a large one may lie lower there. Nor was it tried on the sites of the TiN or inside that, where it may lie lower. Relaxations ran to 0.015 eV/Å, looser than the program's default, on 4 k-points with a Gaussian smearing of 0.25 eV. Each energy is a single point on 27 k-points, at a smearing of 0.15 eV, with a search for lower electronic states, extrapolated to no smearing. In those the program solves a few k-points and interpolates to the rest, which isn't its default, and the search's trials take a coarser mesh. The other cells' meshes are about as dense. The other methods are such single points on r²SCAN's lowest structures, scaled to their own volume of NiSi2: PBEsol (480 eV, lengths × 1.0007) and RPBE (480 eV, lengths × 1.0174). Neighbours are an element's atoms up to 1.25 times as far as its nearest. A segregation energy is a form's energy less that of the guest's lowest form in the perfect crystal, so a negative one means that the interface binds it. Whether the guest would dissolve or precipitate isn't tested.", "known_errors": "In our tests on 6 cases at interfaces, twice the area moved the lowest segregation energy by 0.04 eV on average (8% of the mean size, and at most 0.11 eV), and the change in the work of separation by 0.07 eV on average (8% of the mean size, and at most 0.18 eV). Harder searches on other potentials found a form over 0.05 eV lower, in the bulk or at the interface, in none of 20 random cases, and on the faces in 4 of 20. None of those tests had a compound wire or SiO2. ", "lab_check": "Too few measurements could be compared to pass or fail our segregation energies at interfaces. Against the only one, a loosely measured enthalpy at Al's interface with Al₂O₃, r²SCAN bound the guest too weakly, by 57% of the measured size.", "clean_interface": {"method": "r²SCAN", "surface_cells_of_wire_and_partner": [7, 12], "angle_between_their_shortest_lattice_vectors_deg": 10.9, "wire_strain_percent": 0, "partner_principal_strains_percent": [-2.8, -2.8], "wire_thickness_A": 16.2, "partner_thickness_A": 8.8, "wire_atoms_in_a_full_layer": 21, "wire_atoms_added_at_the_interface": 3, "wires_outer_layers": [{"atoms": 24, "spacing_from_the_partners_first_layer_A": 2.59}], "pairs_across_the_interface": {"Ni-N": {"shortest_A": 3.07}, "Ni-Ti": {"shortest_A": 3.98}, "Si-N": {"shortest_A": 1.75, "within_2.18_A": {"pairs_per_nm2": 18.2, "mean_A": 1.8}}, "Si-Ti": {"shortest_A": 2.71, "within_3.25_A": {"pairs_per_nm2": 17.1, "mean_A": 2.85}}}, "a_layer_of_the_wire": "It has 3 planes, over which its values are means. The outermost plane is 1.34 Å from the partner's first layer.", "work_of_separation_J_m2": 2.69, "parted_face": "The faces keep the interface's own arrangement or number of atoms, so they aren't both perfect.", "work_of_adhesion_against_a_perfect_face_J_m2": 2.26, "work_of_parting_one_layer_within_the_wire_J_m2": 2.46, "doubts": ["Some of these results are doubtful; see the notes after them."], "found_by": "learned potentials' searches over translations and the number of the wire's formula units, with the lowest forms relaxed in r²SCAN. The orientation and termination were chosen, and the interface was kept sharp.", "antisites": "The clean interface already has Si on a site of the crystal's Ni (1.7 Å from the plane) and Ni on a site of the crystal's Si (4.1 Å from the plane). Sites here are named by their atoms in the clean cell. So a guest or vacancy in such an atom's place is really on the other sublattice, and its binding includes that antisite's removal, while the other element in its place restores the crystal's order.", "notes_on_the_results": {"doubts": ["At this strain the bare N-terminated face is metastable. "]}}, "in_the_perfect_crystal": [{"form": "off its site, with one Si site left empty 2.1 Å away", "r²SCAN": {"site_without_the_guest": {"neighbours": "4 Ni at a mean 2.33 Å and 6 Si at a mean 2.69 Å", "Voronoi_volume_A3": 14.0}, "guest_off_that_site_A": 2.12, "guest_to_neighbours_A": {"Si": [1.85, 1.86, 1.94, 2.09], "Ni": [1.93]}, "guest_Voronoi_volume_A3": 9.2, "largest_move_of_the_host_A": 1.33, "guest_Bader_charge_e": -2.56}}], "at_the_interface": [{"form": "in place of Si, 2.2 Å from the plane", "such_places_per_nm2": 1.14, "r²SCAN": {"site_without_the_guest": {"neighbours": "2 Ni at a mean 2.33 Å, 6 Si at a mean 2.56 Å and 1 N at a mean 2.60 Å", "Voronoi_volume_A3": 13.5}, "guest_off_that_site_A": 1.16, "guest_to_neighbours_A": {"Si": [1.89, 1.92, 1.95], "Ni": [1.91, 2.15]}, "guest_Voronoi_volume_A3": 10.3, "largest_move_of_the_host_A": 0.96, "guest_Bader_charge_e": -2.23, "segregation_energy_eV": -1.42}}, {"form": "in place of Si, 0.6 Å from the plane", "such_places_per_nm2": 1.14, "r²SCAN": {"site_without_the_guest": {"neighbours": "1 N at a mean 1.78 Å, 2 Ni at a mean 2.46 Å and 4 Si at a mean 2.73 Å", "Voronoi_volume_A3": 14.1}, "guest_off_that_site_A": 0.97, "guest_to_neighbours_A": {"N": [1.21]}, "guest_Voronoi_volume_A3": 13.6, "largest_move_of_the_host_A": 0.7, "guest_Bader_charge_e": 0.71, "segregation_energy_eV": -1.39}}, {"form": "in place of Si, 1.9 Å from the plane", "such_places_per_nm2": 1.14, "r²SCAN": {"site_without_the_guest": {"neighbours": "3 Ni at a mean 2.24 Å and 5 Si at a mean 2.55 Å", "Voronoi_volume_A3": 13.6}, "guest_off_that_site_A": 0.63, "guest_to_neighbours_A": {"Si": [1.85, 2.06], "Ni": [2.02, 2.09, 2.26]}, "guest_Voronoi_volume_A3": 11.1, "largest_move_of_the_host_A": 0.53, "guest_Bader_charge_e": -1.76, "segregation_energy_eV": -1.37}}, {"form": "in place of Si, 1.7 Å from the plane", "such_places_per_nm2": 1.14, "r²SCAN": {"site_without_the_guest": {"neighbours": "4 Ni at a mean 2.29 Å and 6 Si at a mean 2.70 Å", "Voronoi_volume_A3": 13.7}, "guest_off_that_site_A": 1.35, "guest_to_neighbours_A": {"Si": [1.86, 1.91, 1.98], "Ni": [1.94, 1.98]}, "guest_Voronoi_volume_A3": 10.7, "largest_move_of_the_host_A": 0.63, "guest_Bader_charge_e": -2.29, "segregation_energy_eV": -1.07}}, {"form": "off its site, 2.0 Å from the plane, with one Si site left empty 2.8 Å away", "such_places_per_nm2": 1.14, "r²SCAN": {"site_without_the_guest": {"neighbours": "4 Ni at a mean 2.31 Å and 5 Si at a mean 2.71 Å", "Voronoi_volume_A3": 14.5}, "guest_off_that_site_A": 2.75, "guest_to_neighbours_A": {"Si": [1.85, 2.0, 2.18], "Ni": [2.03, 2.08]}, "guest_Voronoi_volume_A3": 10.8, "largest_move_of_the_host_A": 0.31, "guest_Bader_charge_e": -2.07, "segregation_energy_eV": -0.89}}, {"form": "off its site, 1.9 Å from the plane, with one Si site (the roomiest) left empty 2.8 Å away", "such_places_per_nm2": 1.14, "r²SCAN": {"site_without_the_guest": {"neighbours": "4 Ni at a mean 2.36 Å and 5 Si at a mean 2.73 Å", "Voronoi_volume_A3": 15.3}, "guest_off_that_site_A": 2.77, "guest_to_neighbours_A": {"Si": [1.79, 1.87], "Ni": [1.9, 1.94]}, "guest_Voronoi_volume_A3": 12.8, "largest_move_of_the_host_A": 0.36, "guest_Bader_charge_e": -2.01, "segregation_energy_eV": -0.88}}, {"form": "in place of Si, on the plane (the tightest site)", "such_places_per_nm2": 1.14, "r²SCAN": {"site_without_the_guest": {"neighbours": "3 N at a mean 1.80 Å, 1 Ni at a mean 2.29 Å and 3 Si at a mean 2.73 Å", "Voronoi_volume_A3": 9.8}, "guest_off_that_site_A": 0.91, "guest_to_neighbours_A": {"N": [1.34, 1.45]}, "guest_Voronoi_volume_A3": 8.2, "largest_move_of_the_host_A": 0.22, "guest_Bader_charge_e": 0.17, "segregation_energy_eV": -0.8}}], "lowest_form": {"segregation_energy_eV": {"r²SCAN": -1.42, "PBEsol": -1.52, "RPBE": -1.38}, "agreement": "The methods agree on the sign. In r²SCAN, PBEsol and RPBE the interface binds the guest. They span 0.14 eV, or 9% of the largest."}, "cohesion": {"method": "The cell is parted between its two materials by 13 Å of vacuum, with a dipole correction, and relaxed. The change in the work of separation is the guest's energy on the faces less that in its lowest form at the interface (Rice and Wang's measure), so a positive one strengthens it and a negative one embrittles it. This is ideal brittle parting, with no plasticity, and it matters only as far as the guest gathers there. r²SCAN relaxed 5 of the potential's forms on the faces. The two materials stay joined at the cell's second interface.", "lab_check": "This sort missed its lab check, of the sign of a guest's effect on adhesion. With the guest in the lowest form that counted on either face, r²SCAN (in some cases r²SCAN+rVV10) had the right sign in 12 of 13 cases where it lowers a measured adhesion, and in 6 of 11 where it raises one (3 of 11 before we found values on oxides' faces unsound, and stopped counting them). With the guest kept on the wire's face those were 9 of 13 and 9 of 11. Most of the measurements are loose, and a bare face can be far more reactive than a real one.", "doubts": ["Some of these results are doubtful; see the notes after them."], "with_the_guest_on_the_face_of_the_wire": {"form": "in place of Si, 1.4 Å beneath the outermost plane of the face of NiSi2, though open to the vacuum", "r²SCAN": {"site_without_the_guest": {"neighbours": "5 Si at a mean 2.50 Å and 2 Ni at a mean 2.38 Å"}, "guest_off_that_site_A": 0.7, "guest_to_neighbours_A": {"Si": [1.8, 1.92, 1.96], "Ni": [2.04, 2.1]}, "largest_move_of_the_host_A": 1.1, "guest_Bader_charge_e": -2.32, "change_in_work_function_eV": 0.01, "segregation_energy_eV": -2.62}, "change_in_work_of_separation_eV_per_guest": {"r²SCAN": -1.2, "PBEsol": -1.21, "RPBE": -1.1}, "at_this_coverage": {"r²SCAN": {"J_m2": -0.22, "percent_of_the_clean_work": -8.1}}, "agreement": "The methods agree on the sign. In r²SCAN, PBEsol and RPBE it lowers the work of this parting, which may not be the easiest. They span 0.11 eV, or 9% of the largest."}, "with_the_guest_on_the_face_of_the_other_material": "No form there counted, so there's no value, though that parting may be the easier one.", "notes_on_the_results": {"doubts": ["Relaxed again without the guest, the host of the form on the NiSi2 ends in another form, 0.76 eV below the clean parted cell in r²SCAN. The guest's energies there count from that host. If it takes that form only once the guest has gone, they're too high by as much.", "The clean NiSi2 parts more easily within itself, so this isn't where the joint would break, and its own atoms may also gain by staying on the other face.", "So its faces are metastable, and the value of a guest that disturbs them is unsure by up to about 1.1 eV."]}}, "structure": {"about": "The lowest form at the interface, relaxed in r²SCAN, in Å, from the guest outwards. The interface is normal to z.", "cell": [[9.52, 3.298, 0.0], [-7.616, 6.596, 0.0], [-0.016, -0.353, 24.929]], "atoms": "C 0.00 0.00 0.00; Si 0.29 -1.65 -0.85; Ni 1.90 -0.12 -0.07; Si -0.96 1.61 -0.38; Si -1.50 -0.69 1.03; Ni 0.46 0.73 -1.97; Si 1.89 0.05 2.03; Si 2.16 1.95 -0.90; Ni -1.68 -2.63 -0.14; N 0.74 1.01 2.93; N -1.30 -1.01 2.77; Ni -3.17 0.90 -0.08; Ni 2.18 -2.69 -0.11; Ni 0.38 -1.52 -3.19; Si -0.10 3.46 0.97; N 1.75 -1.57 2.85; Si -3.43 -1.28 -0.77; Si -1.56 -2.51 -2.39; Si 0.10 -3.71 0.97; Ni -1.53 1.97 -3.08; Si -1.41 -0.21 -3.77; Si 3.86 -1.11 -0.77; Ti 0.23 -0.59 4.06; N -2.34 1.61 2.99; Si 2.29 -2.54 -2.38; Si -3.39 0.82 -2.34; Ni 4.16 1.11 -0.02; Si -3.71 1.14 2.01; Si 2.17 -0.22 -3.81; Ni 2.33 1.98 -3.22; Si 2.92 -2.71 2.03; Ti -0.65 2.14 3.88; N 3.40 0.66 2.87; Si -3.24 3.16 0.15; N -0.28 3.76 2.72; N -0.20 -3.80 2.74; Si 3.81 2.21 1.94; Ti -2.53 -0.06 4.11; Ni -3.39 -1.36 -3.20; Si 0.38 2.96 -3.85; Si 4.21 0.94 -2.33; Ti 2.18 1.72 4.17; Ti -1.58 -2.77 3.90; N 2.66 3.23 2.88; N -4.25 -0.42 2.79; Ni 4.13 -1.28 -3.14; Si 0.39 -3.64 -3.94; Ti 1.23 -3.27 4.09; N -0.97 0.54 5.29; Ti 3.23 -1.04 4.23; Si 0.38 -1.36 -5.46; Si -5.35 1.71 -0.71; N 1.89 0.01 5.34; N 4.33 -2.20 2.97; N -0.02 -2.20 5.29; Si -1.50 1.94 -5.39; Si -3.42 3.05 -3.80; Ti 1.31 4.40 3.83; N 0.93 2.79 5.24; Si 6.00 0.05 1.07; N -4.93 2.27 2.81; Ti -3.44 2.78 4.22; Ni 5.91 -1.87 -0.17; Si 2.28 1.94 -5.48; N -2.85 -1.68 5.30; Ni -1.52 -0.24 -6.21; Ni -5.33 1.85 -3.15; N -1.85 3.31 5.28; Si -3.41 -1.35 -5.47; Si -5.29 -0.29 -3.95; Ti 5.11 1.08 4.11; Ti 0.62 1.09 6.53; N 2.85 -2.72 5.37; Ni 2.25 -0.24 -6.27; N -3.81 1.10 5.37; Ti -1.29 -1.11 6.57; N 6.26 0.04 2.80; Ti -5.42 0.62 4.18; N 3.83 2.22 5.33; Si 6.07 -2.43 -2.35; Si 4.15 -1.31 -5.42; Ti 1.59 -1.65 6.58; Ni 0.38 3.05 -6.27; Si 0.36 0.86 -7.02; Ti -2.23 1.64 6.56; N 4.83 -0.56 5.31; Si 6.09 -0.28 -3.88; Ni 0.39 -3.56 -6.28; Ti 6.03 -1.67 3.87; Ni -7.39 0.72 0.00; Ti 3.52 0.56 6.56; Ti -0.31 3.86 6.46; Si -1.52 -2.44 -7.00; Ti -0.30 -3.83 6.53; Si -7.23 0.81 -2.30; Ni -3.42 3.05 -6.13; Si 2.30 -2.45 -6.98; Ti 2.54 3.34 6.53; Ti -4.11 -0.53 6.58; Si -3.42 0.88 -6.98; N 0.26 -0.53 7.80; Si -5.34 1.92 -5.45; N -0.63 2.24 7.76; Si 8.01 -1.44 -0.82; N 2.22 1.66 7.71; Si 4.19 0.83 -7.01; N -2.54 -0.02 7.83; Ni -5.33 -0.27 -6.29; Ti 4.48 -2.19 6.57; Si -1.55 4.13 -6.98; N -1.58 -2.75 7.86; N 3.17 -1.10 7.78; N 1.26 -3.27 7.83; Ti -5.07 2.24 6.60; N -6.69 1.69 5.29; Si -1.55 -0.22 -8.56; Ni 6.10 -0.26 -6.23; Ni 8.02 -1.41 -3.18; Si 2.26 -0.22 -8.59; N -3.48 2.76 7.83; N 1.30 4.45 7.78; Ti 6.36 -0.01 6.54; Si 0.38 3.06 -8.60; Ti 1.81 0.08 8.96; Ti -1.00 0.65 9.08; N 7.64 -1.11 5.18; Si 0.39 -3.52 -8.60; Ti 0.02 -2.12 9.15; N 5.12 1.05 7.80; Ni 0.33 0.88 -9.36; Ti 1.05 2.80 8.93; N -5.37 0.56 7.78; Si -3.43 3.07 -8.49; Ti -2.92 -1.67 9.15; Ni -1.53 -2.42 -9.35; Si 8.01 -1.38 -5.47; Ti -1.84 3.33 9.06; Ti 2.81 -2.71 9.07; Ni 2.33 -2.43 -9.30; Ti -3.80 1.04 9.08; Ti 3.80 2.08 8.94; Ni -3.45 0.92 -9.30; N 6.07 -1.65 7.81; Si -7.23 0.84 -7.03; Si -5.34 -0.25 -8.61; Si 0.43 -1.32 -10.07; N 0.62 1.24 10.12; Ti 4.72 -0.63 9.09; Ni 4.19 0.82 -9.35; Ni -1.56 4.13 -9.30; N -1.31 -1.02 10.19; Si 6.09 -0.26 -8.57; N 1.61 -1.49 10.29; Si -1.57 1.97 -10.21; Si 2.28 1.96 -10.09; N 3.40 0.46 10.12; Si -3.47 -1.27 -10.07; N -2.28 1.74 10.34; N -0.22 -3.84 10.18; N -0.18 3.76 10.25; N 2.67 3.26 10.12; Si 4.21 -1.35 -10.21; N -4.26 -0.62 10.28; Ti -6.56 1.65 9.09; N 4.41 -2.30 10.33; N -4.95 2.22 10.35; Si 0.32 2.46 11.42; Si -5.34 2.01 -10.21; Si 2.51 -0.41 11.43; Si 0.38 0.87 -11.77; Ni -7.22 0.89 -9.36; Ti 7.68 -1.14 9.12; Si -1.48 -0.67 11.86; N 6.32 -0.09 10.18; Si -1.54 -2.40 -11.71; Si -3.47 2.75 11.22; Si 2.34 -2.37 -11.68; Si -3.51 0.95 -11.68; Ni 0.43 -1.36 -12.29; Si 0.18 -3.87 11.86; Si -1.56 4.11 -11.68; Si 4.19 0.93 -11.76; Ni -1.62 1.61 12.40; Ni 2.26 2.00 -12.31; Si -5.64 -0.38 11.42; Ni -3.43 -1.21 -12.28; Si 7.96 -1.37 -10.06; Ni 4.22 -1.69 12.41; Si 6.11 -0.42 11.86; Ni -5.38 1.72 12.41; Si -7.30 0.90 -11.76; Ni 7.89 -1.33 -12.26"}, "run_times": ["relaxations with the learned potential PET-MAD, which propose the guest's sites, 3 runs (96 to 192 atoms): 131 to 991 s each on 16 vCPUs (AMD EPYC, Intel Xeon).", "r²SCAN relaxation, 21 runs (96 to 192 atoms): 61 to 1,430 s each on 8 vCPUs (AMD EPYC, AMD EPYC 9755, Intel Xeon).", "r²SCAN single point, with a search for lower electronic states, in the DFT code, 2 runs (96 atoms): 442 to 1,455 s each on 8 vCPUs (AMD EPYC, Intel Xeon).", "PBEsol stresses of the perfect crystal, for its lattice, in the DFT code (3 atoms): 6 s on 16 vCPUs (AMD EPYC).", "PBEsol single point, with a search for lower electronic states, in the DFT code, 2 runs (96 atoms): 231 to 355 s each on 8 vCPUs (AMD EPYC).", "RPBE stresses of the perfect crystal, for its lattice, in the DFT code (3 atoms): 6 s on 16 vCPUs (AMD EPYC).", "RPBE single point, with a search for lower electronic states, in the DFT code, 2 runs (96 atoms): 277 to 378 s each on 8 vCPUs (AMD EPYC).", "r²SCAN single point, with a search for lower electronic states, in the DFT code, 4 runs (192 atoms): 48 to 83 s each on one H100.", "r²SCAN single point, with a search for lower electronic states, in the DFT code, 9 runs (192 atoms): 769 to 2,326 s each on 16 vCPUs (AMD EPYC, Intel Xeon).", "PBEsol single point, with a search for lower electronic states, in the DFT code, 7 runs (192 atoms): 26 to 43 s each on one H100.", "RPBE single point, with a search for lower electronic states, in the DFT code, 7 runs (192 atoms): 26 to 49 s each on one H100.", "r²SCAN relaxation (192 atoms): 36 s on one H100.", "r²SCAN relaxation, 10 runs (192 atoms): 498 to 974 s each on 16 vCPUs (AMD EPYC, Intel Xeon, Intel Xeon 6975P-C)."]}